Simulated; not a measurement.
{"formula": "Ti2SnO6", "space_group": "P-31m", "property": "point defect", "of": {"defect": "Al on Ti's site"}, "method": {"name": "HSE06 supercell at one k-point, with the atoms held where r²SCAN left them after a search in PBEsol, and corrected for its size", "program": "VASP 6.6.1, with our DFT code for the band gap and the permittivities, and pydefect 0.10.1 for the correction", "known_error": "Only two deep acceptors' levels were checked, which were 0.06 and 0.13 eV deeper than measured; it binds localised holes less deeply than our study in r²SCAN, by up to 2 eV in the widest gaps."}, "notes": ["Charges from +1 to −1 were calculated, in a supercell of 72 atoms whose images lie 10.0 Å apart. There, at one mean-value k-point, away from Γ, VASP relaxed nine defect structures with PBEsol, and then, with r²SCAN, the best at each charge that the defect held. A relaxation stops, often at its first step in the second functional, once it is predicted to gain under 4 meV more in the first or 8 meV in the second, and that gain is counted. One that runs out of steps may have up to 50 meV left. The size correction (after Kumagai and Oba) uses a static permittivity of 18 to 58 by axis.", "Only the nearest neighbours are listed, so longer bonds may be left out.", "In such a compound of Ti, HSE06's gap may be too wide as well as too narrow, and the levels' depths err with it.", "The remaining notes are on the crystal's structure and ground state.", "The gap in r²SCAN is typically 20 to 30% too narrow, by our tests."], "values": {"host_band_gap_eV": 3.47, "stable_charges": [0, -1], "further_charges_may_be_stable": true, "transition_levels": [{"charges": "0/-1", "above_valence_band_eV": 0.72, "below_conduction_band_eV": 2.75}]}, "structure": {"cell": {"a": 5.012, "c": 4.449}, "sites": [["Ti", "2c", "1/3", "2/3", 0], ["Sn", "1b", 0, 0, 0.5], ["O", "6k", 0.3435, 0, 0.2356]], "relaxed_in": "r²SCAN", "starting_structure": "a calculated one from the Alexandria database"}, "ground_state": {"method": "r²SCAN", "program": "our DFT code", "energy_above_hull_meV_per_atom": 45, "magnetic_order": "none"}, "notes_on_the_results": {"notes": ["VASP then ran HSE06 on two of the defect's structures and on the perfect cell, with the atoms held. Those are the states that were stable in r²SCAN or might become so, and the hybrid hasn't tested any other charge. The valence-band top is the perfect cell's highest level, moved by r²SCAN's step from its k-point to the true top, and the gap of 3.5 eV is HSE06's by our DFT code. These values leave out spin–orbit coupling, which hardly changes the ground state's gap.", "As the Fermi level rises through the gap, the defect's charge goes from 0 to −1. (0/−1) lies 0.72 eV above the valence-band top and 2.75 eV below the conduction-band bottom. No positive state was found to be stable in the gap (but no starting structure put a second hole into the first one's distortion).", "Counting from the valence-band top, the study from r²SCAN's energies, in the same gap, has (0/−1) at 0.85 eV. That study's energy at a charge of 0 isn't plain r²SCAN's, whose self-interaction tends to spread a carrier. The trapped hole's energy is taken from its orbital, as calculated in the same structure without that carrier.", "At a charge of −1, it has 6 O at 1.92 Å, where Ti had 6 O at 1.95 Å. At a charge of 0, with one unpaired electron and 69% of the atoms' spin on one O, it has 6 O at 1.88 to 1.93 Å, where Ti had 6 O at 1.95 Å.", "With self-interaction taken out, the study in r²SCAN traps a hole 0.85 eV from the valence-band top, at a charge of 0. Methods can differ by half an eV or more on such a carrier, even on one structure."]}, "run_times": {"this_property": ["Our DFT code, r²SCAN single point (9 atoms, 5×5×5 k-mesh): 5 s on 4 vCPUs (Intel Xeon 6975P-C).", "Our DFT code, HSE06 single point with band energies (9 atoms, 5×5×5 k-mesh, bands at 5 k-points): 22 s on 16 vCPUs (AMD EPYC).", "Our DFT code, r²SCAN single point with band energies (9 atoms, 252 k-points, bands at 4 k-points): 5 s on 4 vCPUs (Intel Xeon 6975P-C).", "Our DFT code, r²SCAN DFPT Γ-point phonons, permittivity and Born charges with their ground state (9 atoms, 150 k-points, further k-points of its own for the field's response): 42 s on 4 vCPUs (Intel Xeon 6975P-C).", "pydefect, finite-size charge corrections, 13 runs: 2 to 4 s each on 4 vCPUs, summing to 29 s.", "Its runs, timed or not, include those on the perfect crystal, and the semilocal search for the defect's structures."]}}